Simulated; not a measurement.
{"formula": "MgZr2Cu3", "space_group": "P-3m1", "property": "relaxed structure and formation energy", "method": {"name": "r²SCAN", "program": "dft", "known_error": "On alloys and other crystals with few anions or none in our tests, it missed measured formation enthalpies by 0.05 eV per atom and volumes by 1.5% on average. Its competing phases and elements may have used any of our builds. Put on one zero, their energies agreed within 0.13 meV per atom in nine of ten, but about one magnetic run in fifty ended in another state."}, "notes": ["A learned potential took the relaxation's first steps, and DFT finished it. No distortion of lower symmetry was looked for, except any that an order of spins or orbitals brings, so the crystal may be unstable against one.", "The hull is built from a list of measured and predicted phases of these elements, in the same method. Most of those were relaxed by a learned potential and then loosely by DFT, which in a few left the potential's cell as it was.", "In our tests the cohesive energies of 22 transition metals missed by 0.4 eV per atom on average, and a compound carries its elements' errors in proportion.", "The states at the Fermi level are averaged over about 0.1 eV.", "A label such as Zr1 counts that element's sites, in the structure's order.", "The formation energy is relative to hcp Mg, ω-Zr (lower in r²SCAN than its usual form) and fcc Cu.", "Our list of phases has no other structure of this formula, so none was compared.", "r²SCAN can give a metal moments that are too large, or that the real one lacks, and can choose the wrong order."], "values": {"formation_energy_eV_per_atom": -0.141, "energy_above_hull_meV_per_atom": 35, "cohesive_energy_eV_per_atom": 4.27, "band_gap_eV": 0.0, "states_at_fermi_level_per_eV_per_atom": 0.53, "unenhanced_sommerfeld_coefficient_mJ_per_K2_per_mol_of_atoms": 1.25, "density_g_per_cm3": 6.66, "volume_Å3_per_atom": 16.52, "magnetic_order": "antiferromagnetic", "kind_of_order_is_decided_in_this_method": true, "net_moment_μB_per_formula_unit": 0.0, "dimensions_of_bonding": 3, "is_polar": false, "nearest_neighbours_Å": {"Mg–Cu": 2.73, "Zr–Cu": 2.74}, "neighbours": {"Mg": "8 Cu at 2.73 to 2.81 Å and 6 Zr (3 at 3.16 and 3 at 3.19 Å)", "Zr1": "8 Cu (6 at 2.76 and 2 at 2.77 Å) and 6 Mg at 3.19 Å", "Zr2": "8 Cu (6 at 2.78 and 2 at 2.83 Å) and 6 Zr at 3.27 Å", "Zr3": "8 Cu at 2.74 to 2.92 Å, 3 Mg at 3.16 Å and 3 Zr at 3.27 Å", "Cu1": "5 Zr (3 at 2.75, 1 at 2.77 and 1 at 2.83 Å), 3 Mg at 2.77 Å and 6 Cu (3 at 3.21 and 3 at 3.22 Å)", "Cu2": "7 Zr (3 at 2.78, 3 at 2.80 and 1 at 2.92 Å), 1 Mg at 2.81 Å and 6 Cu (3 at 3.21 and 3 at 3.23 Å)", "Cu3": "4 Mg (1 at 2.73 and 3 at 2.78 Å), 4 Zr (1 at 2.74 and 3 at 2.76 Å) and 6 Cu (3 at 3.16 and 3 at 3.22 Å)"}, "lowest_mixture_of_other_formulas": [{"formula": "MgZrCu2", "space_group": "Fm-3m", "share_of_atoms": 0.667, "formation_energy_eV_per_atom": -0.182, "structure_is_by_analogy": true}, {"formula": "Zr7Cu10", "space_group": "Cmce", "share_of_atoms": 0.218, "formation_energy_eV_per_atom": -0.183, "structure_is_from": "the Materials Project"}, {"formula": "Zr2Cu", "space_group": "I4/mmm", "share_of_atoms": 0.115, "formation_energy_eV_per_atom": -0.128, "structure_is_from": "the Materials Project"}], "energy_above_that_mixture_meV_per_atom": 35}, "structure": {"cell": {"a": 4.522, "c": 11.195}, "sites": [["Mg", "2d", "1/3", "2/3", 0.1642], ["Zr", "1a", 0, 0, 0], ["Zr", "1b", 0, 0, 0.5], ["Zr", "2d", "1/3", "2/3", 0.676], ["Cu", "2c", 0, 0, 0.2476], ["Cu", "2d", "1/3", "2/3", 0.415], ["Cu", "2d", "1/3", "2/3", 0.9207]], "relaxed_in": "r²SCAN", "before_relaxation": {"source": "a calculated one from the Alexandria database", "space_group": "P-3m1", "cell": {"a": 4.56, "c": 11.258}, "sites": [["Mg", "2d", "1/3", "2/3", 0.1644], ["Zr", "1a", 0, 0, 0], ["Zr", "1b", 0, 0, 0.5], ["Zr", "2d", "1/3", "2/3", 0.6753], ["Cu", "2c", 0, 0, 0.2484], ["Cu", "2d", "1/3", "2/3", 0.4142], ["Cu", "2d", "1/3", "2/3", 0.9207]]}}, "run_times": {"relaxation_and_ground_state": ["The learned potential PET-MAD, first guess at the structure, which DFT may not use (12 atoms): 13 s on 4 vCPUs (AMD EPYC).", "r²SCAN single point, 6 runs (12 atoms): from 10 s (243 k-points, light settings) to 27 s (243 k-points, spin-polarised, light settings) on 4 vCPUs (AMD EPYC), summing to 1.8 min.", "r²SCAN single point, 10 runs (spin-polarised): from 12 s (12 atoms, 605 k-points) to 53 s (24 atoms, 144 k-points, light settings) on 16 vCPUs (AMD EPYC), summing to 5.1 min.", "r²SCAN relaxation (12 atoms, 243 k-points, spin-polarised, 6 steps): 17 s on 16 vCPUs (AMD EPYC).", "r²SCAN single point with band energies (24 atoms, 288 k-points, bands at 77 k-points, spin-polarised): 69 s on 16 vCPUs (AMD EPYC).", "Together these used 1.9 vCPU-hours."]}}